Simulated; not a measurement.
{"formula": "Zr6ZnSb2", "space_group": "P-62m", "property": "relaxed structure and formation energy", "method": {"name": "r²SCAN", "program": "dft", "known_error": "On compounds other than oxides and halides in our tests, it missed measured formation enthalpies by 0.06 eV per atom and volumes by 1.6% on average. Its competing phases and elements may have used any of our builds. Put on one zero, their energies agreed within 0.13 meV per atom in nine of ten, but about one magnetic run in fifty ended in another state."}, "notes": ["A learned potential took the relaxation's first steps, and DFT finished it. No distortion of lower symmetry was looked for, except any that an order of spins or orbitals brings, so the crystal may be unstable against one.", "The values with spin–orbit coupling rest on a further run, with no atom moved. All the others leave it out.", "The hull is built from a list of measured and predicted phases of these elements, in the same method. Most of those were relaxed by a learned potential and then loosely by DFT, which in a few left the potential's cell as it was.", "In our tests the cohesive energies of 22 transition metals missed by 0.4 eV per atom on average, and a compound carries its elements' errors in proportion.", "The states at the Fermi level are averaged over about 0.1 eV.", "A label such as Zr1 counts that element's sites, in the structure's order.", "The formation energy is relative to ω-Zr (lower in r²SCAN than its usual form), hcp Zn and rhombohedral Sb.", "Our list of phases has no other structure of this formula, so none was compared."], "structure": {"cell": {"a": 7.699, "c": 3.849}, "sites": [["Zr", "3f", 0.4044, 0, 0], ["Zr", "3g", 0.7564, 0, 0.5], ["Zn", "1a", 0, 0, 0], ["Sb", "2d", "1/3", "2/3", 0.5]], "relaxed_in": "r²SCAN", "before_relaxation": {"source": "a calculated one from the Alexandria database", "space_group": "P-62m", "cell": {"a": 7.722, "c": 3.858}, "sites": [["Zr", "3f", 0.4037, 0, 0], ["Zr", "3g", 0.7556, 0, 0.5], ["Zn", "1a", 0, 0, 0], ["Sb", "2d", "1/3", "2/3", 0.5]]}}, "values": {"formation_energy_eV_per_atom": -0.62, "energy_above_hull_meV_per_atom": 0, "cohesive_energy_eV_per_atom": 5.14, "band_gap_eV": 0.0, "states_at_fermi_level_per_eV_per_atom": 0.45, "unenhanced_sommerfeld_coefficient_mJ_per_K2_per_mol_of_atoms": 1.07, "density_g_per_cm3": 7.2, "volume_Å3_per_atom": 21.96, "magnetic_order": "none", "formation_energy_with_spin_orbit_eV_per_atom": -0.62, "band_gap_with_spin_orbit_eV": 0.0, "states_at_fermi_level_with_spin_orbit_per_eV_per_atom": 0.45, "dimensions_of_bonding": 3, "is_polar": false, "nearest_neighbours_Å": {"Zr–Zn": 2.69, "Zr–Sb": 2.97}, "neighbours": {"Zr1": "4 Sb at 3.03 Å, 1 Zn at 3.11 Å and 6 Zr (2 at 3.32 and 4 at 3.33 Å)", "Zr2": "2 Zn at 2.69 Å (91° apart), 2 Sb at 2.97 Å and 8 Zr (2 at 3.25, 2 at 3.32 and 4 at 3.33 Å)", "Zn": "9 Zr (6 at 2.69 and 3 at 3.11 Å)", "Sb": "9 Zr (3 at 2.97 and 6 at 3.03 Å)"}, "shortest_distances_of_other_pairs_Å": {"Zn–Zn": 3.85, "Sb–Sb": 3.85}, "lowest_mixture_of_other_formulas": [{"formula": "Zr5ZnSb2", "space_group": "I4/mcm", "share_of_atoms": 0.889, "formation_energy_eV_per_atom": -0.673, "structure_is_by_analogy": true}, {"formula": "Zr", "share_of_atoms": 0.111}], "energy_above_that_mixture_meV_per_atom": -21}, "notes_on_the_results": {"notes": ["The relaxed crystal is itself among the listed phases, one from OQMD.", "No lower state came from starting with parallel or opposed spins."]}, "run_times": {"relaxation_and_ground_state": ["The learned potential PET-MAD, first guess at the structure, which DFT may not use (9 atoms): 13 s on 4 vCPUs (Intel Xeon).", "r²SCAN single point, 10 runs (9 atoms): from 8 s (225 k-points, light settings) to 19 s (225 k-points, spin-polarised, light settings) on 4 vCPUs (AMD EPYC), summing to 2.0 min.", "r²SCAN single point, 4 runs (18 atoms, spin-polarised, light settings): from 16 s (5×5×5 k-mesh) to 74 s (180 k-points) on 16 vCPUs (Intel Xeon), summing to 2.9 min.", "r²SCAN relaxation (9 atoms, 250 k-points, 6 steps): 25 s on 4 vCPUs (AMD EPYC).", "r²SCAN relaxation (9 atoms, 637 k-points, 4 steps): 16 s on 16 vCPUs (Intel Xeon).", "r²SCAN single point with band energies (9 atoms, 250 k-points, bands at 128 k-points): 14 s on 16 vCPUs (Intel Xeon).", "r²SCAN single point with density of states (9 atoms, 128 k-points, 1,024-point k-mesh for the density of states): 13 s on 4 vCPUs (AMD EPYC).", "r²SCAN+SOC single point with density of states (9 atoms, 128 k-points, 1,024-point k-mesh for the density of states): 17 s on 16 vCPUs (AMD EPYC).", "Together these used 70 vCPU-minutes."]}}